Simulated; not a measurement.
{"formula": "Ni5RuRh6", "space_group": "Cmmm", "property": "Mössbauer parameters", "of": {"nucleus": "99Ru"}, "method": {"name": "r²SCAN", "program": "dft", "known_error": "In our tests its isomer shifts missed 11 measured ones by 0.06 mm/s on average, of a range of 1.9."}, "notes": ["The parameters are for atoms at rest. Velocities are for the γ ray of 89.4 keV. The coupling is eQVzz, for the excited level's tabulated quadrupole moment Q of +231 mb (Stone, IAEA, INDC(NDS)-0833, 2021).", "The hyperfine field rests on the calculated magnetic order, leaves out its orbital and dipolar parts, which can be as large, and isn't given as a value. In our tests on two oxides, with parallel spins, it was 0.9 and 2.9 times the measured one.", "The isomer shift is against Ru metal, from the density at the nucleus by a straight line that is fitted to the measured shifts of 11 sites. Four of those are complex ions, which we calculated in salts of our own choice. We haven't compared this nucleus's calculated couplings with measured ones.", "The gradients are those of the magnetic state, whose order, uneven filling of the orbitals or slight distortion can give a site a gradient or an asymmetry that the structure's symmetry forbids.", "The remaining notes are on the crystal's structure and ground state.", "r²SCAN can give a metal moments that are too large, or that the real one lacks, and can choose the wrong order."], "caution": "Some of these results are doubtful; see the notes after them.", "values": {"sites": {"Ru": {"isomer_shift_mm_per_s": -0.04, "quadrupole_coupling_mm_per_s": -0.05, "Vzz_1e21_V_per_m2": -0.61, "asymmetry": 0.78, "Vzz_axis": "along a", "contact_hyperfine_field_T": null}}}, "structure": {"cell": {"a": 3.724, "b": 11.171, "c": 7.27}, "sites": [["Ni", "2a", 0, 0, 0], ["Ni", "4i", 0, 0.3352, 0], ["Ni", "4j", 0, 0.3328, 0.5], ["Ru", "2d", 0, 0, 0.5], ["Rh", "4l", 0, 0.5, 0.2485], ["Rh", "8n", 0, 0.168, 0.2486]], "relaxed_in": "r²SCAN", "starting_structure": "a calculated one from the Alexandria database"}, "ground_state": {"method": "r²SCAN", "program": "dft", "energy_above_hull_meV_per_atom": 50, "magnetic_order": "ferromagnetic"}, "notes_on_the_results": {"notes": ["At Ru, a coarser mesh of k-points changes the quadrupole coupling by 0.01 mm/s.", "At Ru the calculation gives a contact hyperfine field of −27.7 T, counted as positive along the crystal's net spin moment.", "By Löwdin's projections, Ru's d orbitals hold 7.20 electrons, and dxy + dx²−y² − (dxz + dyz)/2 − dz² is −0.06, with z along the axis of Vzz. These counts move charge from anions to cations, so they compare only between sites with like neighbours, and to about 0.03 electron. A positive imbalance makes Vzz more positive, but uneven p orbitals, which aren't counted, often outweigh it."]}, "run_times": {"this_property": ["r²SCAN single point with electric field gradients, 2 runs (12 atoms, spin-polarised): 1.9 min (600 k-points) and 2.2 min (1,152 k-points) on 16 vCPUs (Intel Xeon).", "r²SCAN single point (12 atoms, 800 k-points, spin-polarised): 2.5 min on 16 vCPUs (Intel Xeon).", "Together these used 1.7 vCPU-hours."]}}